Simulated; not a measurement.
{"formula": "Sr2Ag2In3", "space_group": "C2/m", "property": "plasma frequency and Fermi velocity", "method": {"name": "r²SCAN", "program": "The DFT code and BoltzTraP2 26.3.1", "known_error": "In our tests on 28 metals, its plasma frequencies missed the measured ones by 13% in the median and were mostly too high, most of all in the magnets Fe and FeSn, at 1.7 and 2.6 times the measured."}, "notes": ["BoltzTraP2 interpolated the bands from 2220 irreducible k-points. The sums over the Fermi surface are at 300 K, without spin–orbit coupling. The plasma frequency is Drude's, unscreened. All electrons are taken to have one mean free path λ, which isn't calculated. Correlations that make electrons heavier are left out."], "structure": {"cell": {"a": 11.538, "b": 4.668, "c": 7.941, "beta": 117.92}, "sites": [["Sr", "4i", 0.359, 0, 0.2256], ["Ag", "4i", 0.3645, 0, 0.7915], ["In", "2a", 0, 0, 0], ["In", "4i", 0.1288, 0, 0.4406]], "relaxed_in": "r²SCAN", "starting_structure": "a calculated one from the Alexandria database"}, "values": {"plasma_frequency_eV": 4.22, "rms_fermi_velocity_1e5_m_per_s": 6.8, "resistivity_times_mean_free_path_1e-16_ohm_m2": 20.7, "lowest_plasma_frequency_eV": 3.47, "highest_plasma_frequency_eV": 4.71, "resistivity_times_mean_free_path_along_best_axis_1e-16_ohm_m2": 17.1, "resistivity_times_mean_free_path_along_worst_axis_1e-16_ohm_m2": 29.4}, "ground_state": {"method": "r²SCAN", "program": "dft", "energy_above_hull_meV_per_atom": 82, "magnetic_order": "none"}, "notes_on_the_results": {"notes": ["The plasma frequency is 4.71 eV at 22° from the normal to the ab plane, 4.37 along b and 3.47 at 3° from [10−1], with a root mean square of 4.22. On their own k-mesh, these sums have 0.40 states per eV and atom at the Fermi level.", "The resistivity times λ is 17.1 × 10⁻¹⁶ Ω m² along b, 19.1 at 22° from [101] and 29.4 at 2° from [10−1], with a harmonic mean of 20.7."]}, "run_times": {"this_property": ["r²SCAN single point with band energies, 8 runs (7 atoms, 240 k-points): from 8 s (bands at 116 k-points) to 27 s (bands at 1,110 k-points) on 16 vCPUs (AMD EPYC), summing to 2.5 min.", "BoltzTraP2, band interpolation and Boltzmann transport, 4 runs (7 atoms, 5 bands): from 7 s (116 irreducible k-points) to 25 s (2,220 irreducible k-points) on 4 vCPUs (AMD EPYC), summing to 50 s.", "Together these used 43 vCPU-minutes."]}}